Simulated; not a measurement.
{"formula": "AgNiCoF6", "space_group": "C2/c", "property": "magnetic ground state among collinear orders", "method": {"name": "r²SCAN+U (U = 2.4 eV on Ni and 2.3 eV on Co)", "program": "dft", "known_error": "On oxides and halides with a U in our tests, it told rightly whether a magnet has a net moment or is an antiferromagnet in 158 of 184, missed measured ordered moments by 0.3 μB on average, and gave an order to 10 of 11 that really have none. Its competing phases and elements may have used one too. Put on one zero, their energies agreed within 0.13 meV per atom in nine of ten, but about one magnetic run in fifty ended in another state."}, "notes": ["The moments are spins alone, and a site's is that within a sphere whose radius is about 0.4 of its atom's shortest bond.", "A label such as F2 counts that element's sites, in the structure's order.", "The crystal's structure is within 0.1 Å of space group P-31c.", "In our tests on five chlorides and bromides, the gap in r²SCAN with a U was up to 1.5 eV too narrow. We have tested no fluoride, whose gap may be several eV too narrow.", "With a U, an order of the d orbitals can distort a crystal far more than it really does."], "caution": "Some of these results are doubtful; see the notes after them.", "values": {"magnetic_order": "antiferromagnetic", "kind_of_order_is_decided_in_this_method": true, "net_moment_μB_per_formula_unit": 0.0, "site_moments_μB": {"Ag": [0.06, -0.06], "Ni": [1.75, -1.75], "Co": [3.09, -3.09], "F2": [0.13, -0.13], "F3": [0.12, -0.12], "F1": [0.07, -0.07]}, "list_of_orders": [{"order": "the ground state's order (spins opposed in 1/3 of the Co–Ni pairs at 3.03 Å and all at 4.99 Å)", "energy_meV_per_magnetic_atom": -2.7}, {"order": "spins opposed in 1/3 of the Co–Ni pairs at 3.03 Å and half at 4.99 Å", "energy_meV_per_magnetic_atom": -2.5}, {"order": "spins opposed in none of the Co–Ni pairs at 3.03 Å and all at 4.99 Å", "energy_meV_per_magnetic_atom": -2.4}, {"order": "spins opposed in 1/3 of the Co–Ni pairs at 3.03 Å and none at 4.99 Å", "energy_meV_per_magnetic_atom": -2.3}, {"order": "spins opposed in all of the Co–Ni pairs at 3.03 Å and none at 4.99 Å", "energy_meV_per_magnetic_atom": -0.9}, {"order": "Co opposed to Ni (spins opposed in all of the Co–Ni pairs at 3.03 Å and all at 4.99 Å)", "energy_meV_per_magnetic_atom": -0.6}, {"order": "parallel spins", "energy_meV_per_magnetic_atom": 0}]}, "structure": {"cell": {"a": 5.242, "b": 9.094, "c": 10.004, "beta": 90.52}, "sites": [["Ag", "4a", 0, 0, 0], ["Ni", "4e", 0, 0.3301, 0.25], ["Co", "4e", 0, 0.6653, 0.25], ["F", "8f", 0.1343, 0.4963, 0.8537], ["F", "8f", 0.1761, 0.1882, 0.8547], ["F", "8f", 0.1912, 0.1803, 0.3569]], "relaxed_in": "r²SCAN+U (U = 2.4 eV on Ni and 2.3 eV on Co)", "starting_structure": "a calculated one from the Alexandria database"}, "ground_state": {"method": "r²SCAN+U", "program": "dft", "energy_above_hull_meV_per_atom": 35}, "notes_on_the_results": {"notes": ["By their coarse meshes of k-points, the list's energies can be several meV off.", "The crystal's relaxation began in space group P-31c with 18 atoms in the primitive cell, and didn't keep that symmetry.", "Spins are parallel out to 3.02 Å, and opposed in all of the Co–Ni pairs at 3.05 Å. The spins form (011) layers 1.1 to 2.3 Å apart, two up and two down.", "This is the lowest state found from 15 collinear starts. The list's distances and energies, per Ni or Co atom, are from rougher runs with fewer k-points, on the structure relaxed from parallel spins. With the two compared states relaxed and with the full k-points, this state lies 4.7 meV per Ni or Co atom below parallel spins. The list leaves out further states, from −1.9 up.", "The electrons with a U may settle in several states, and this is the lowest that a search found in this cell. The orbitals with a U have less symmetry than the starting structure, and the atoms were free to follow."]}}